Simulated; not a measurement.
{"formula": "LaFe6Si6", "space_group": "P6/mmm", "property": "relaxed structure and formation energy", "method": {"name": "r²SCAN", "program": "dft", "known_error": "On magnetic metals in our tests, it missed measured formation enthalpies by 0.08 eV per atom and volumes by 2% on average. Its competing phases and elements may have used any of our builds. Put on one zero, their energies agreed within 0.13 meV per atom in nine of ten, but about one magnetic run in fifty ended in another state."}, "notes": ["A learned potential took the relaxation's first steps, and DFT finished it. No distortion of lower symmetry was looked for, except any that an order of spins or orbitals brings, so the crystal may be unstable against one.", "The hull is built from a list of measured and predicted phases of these elements, in the same method. Most of those were relaxed by a learned potential and then loosely by DFT, which in a few left the potential's cell as it was.", "In our tests the cohesive energies of 22 transition metals missed by 0.4 eV per atom on average, and a compound carries its elements' errors in proportion.", "The states at the Fermi level are averaged over about 0.1 eV.", "A label such as Si1 counts that element's sites, in the structure's order.", "The formation energy is relative to double hcp La, ferromagnetic bcc Fe and diamond Si.", "Our list of phases has no other structure of this formula, so none was compared.", "r²SCAN puts the magnetic metals Cr, Fe and Co too low in energy beside many of their compounds, so one that has been made can seem unstable, most of all where that element is among its competing phases. In our tests, the formation energies of CoSb, Co₂P, Zr₂Co, HfCo₂, FeGe, FeSi and Cr₃Si lay about 0.1 to 0.2 eV per atom above measured ones, but those of Pt's alloys with Cr or Fe (CrPt₃, FePt, FePt₃ and Fe₃Pt) lay about as far below.", "r²SCAN can give a metal moments that are too large, or that the real one lacks, and can choose the wrong order."], "values": {"formation_energy_eV_per_atom": -0.238, "energy_above_hull_meV_per_atom": 126, "cohesive_energy_eV_per_atom": 4.85, "band_gap_eV": 0.0, "states_at_fermi_level_per_eV_per_atom": 0.36, "unenhanced_sommerfeld_coefficient_mJ_per_K2_per_mol_of_atoms": 0.86, "density_g_per_cm3": 6.05, "volume_Å3_per_atom": 13.57, "magnetic_order": "antiferromagnetic", "kind_of_order_is_decided_in_this_method": true, "net_moment_μB_per_formula_unit": 0.0, "dimensions_of_bonding": 3, "is_polar": false, "nearest_neighbours_Å": {"Si–Si": 2.32, "Fe–Si": 2.44, "La–Si": 2.85}, "neighbours": {"La": "8 Si (2 at 2.85 and 6 at 2.91 Å) and 12 Fe at 3.25 Å", "Fe": "6 Si (2 at 2.44, 2 at 2.51 and 2 at 2.64 Å), 4 Fe at 2.52 Å and 2 La at 3.25 Å", "Si1": "6 Fe at 2.51 Å, 3 La at 2.91 Å and 3 Si at 2.91 Å", "Si2": "6 Fe at 2.44 Å and 3 Si at 2.91 Å", "Si3": "1 Si at 2.32 Å, 6 Fe at 2.64 Å and 1 La at 2.85 Å"}, "lowest_mixture_of_other_formulas": [{"formula": "FeSi", "space_group": "P2_13", "share_of_atoms": 0.624, "formation_energy_eV_per_atom": -0.276, "structure_is_from": "the Materials Project"}, {"formula": "LaFe3Si2", "space_group": "P6_3/mmc", "share_of_atoms": 0.299, "formation_energy_eV_per_atom": -0.456, "structure_is_from": "Alexandria"}, {"formula": "La6Si11", "space_group": "P2_1/c", "share_of_atoms": 0.077, "formation_energy_eV_per_atom": -0.733, "structure_is_by_analogy": true}], "energy_above_that_mixture_meV_per_atom": 126}, "structure": {"cell": {"a": 5.041, "c": 8.015}, "sites": [["La", "1a", 0, 0, 0], ["Fe", "6i", 0.5, 0, 0.2552], ["Si", "2c", "1/3", "2/3", 0], ["Si", "2d", "1/3", "2/3", 0.5], ["Si", "2e", 0, 0, 0.355]], "relaxed_in": "r²SCAN", "before_relaxation": {"source": "a guess, made by putting other elements into a known structure and scaling its cell", "space_group": "P6/mmm", "cell": {"a": 5.031, "c": 8.031}, "sites": [["La", "1a", 0, 0, 0], ["Fe", "6i", 0.5, 0, 0.2503], ["Si", "2c", "1/3", "2/3", 0], ["Si", "2d", "1/3", "2/3", 0.5], ["Si", "2e", 0, 0, 0.344]]}}, "run_times": {"relaxation_and_ground_state": ["The learned potential PET-OMat, first guess at the structure, which DFT may not use (13 atoms): 10 s on 4 vCPUs (AMD EPYC).", "r²SCAN single point, 8 runs (13 atoms): from 7 s (75 k-points, spin-polarised) to 22 s (320 k-points, spin-polarised, light settings) on 4 vCPUs (AMD EPYC), summing to 2.1 min.", "r²SCAN single point, 17 runs (spin-polarised): from 8 s (26 atoms, 192 k-points, light settings) to 51 s (13 atoms, 320 k-points, light settings) on 16 vCPUs (AMD EPYC), summing to 5.0 min.", "r²SCAN relaxation, 4 runs (13 atoms, spin-polarised): from 13 s (320 k-points, 6 steps) to 60 s (320 k-points, 10 steps) on 16 vCPUs (AMD EPYC), summing to 1.8 min.", "r²SCAN single point with band energies (13 atoms, 600 k-points, bands at 125 k-points, spin-polarised): 28 s on 16 vCPUs (AMD EPYC).", "Together these used 2.1 vCPU-hours."]}}